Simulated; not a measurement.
{"formula": "Mn3In4Cl10", "space_group": "I4/mmm", "property": "Bader charges", "method": {"name": "r²SCAN+U+rVV10 (U = 1.7 eV on Mn), with Bader's analysis of the density", "program": "our DFT code", "known_error": "In our tests on over 100 crystals, our DFT code's and VASP's mean charges of an element differed by 0.01 e in the median, and by about 0.3 e at most, in perchlorates, where our DFT code's match a calculation with all the electrons."}, "notes": ["A Bader charge is not an oxidation state: in a salt it's usually smaller, and in an alloy it also counts how the atoms share the space.", "Our own script averages the atoms' charges, and gives any maximum of the density on a bond between two like atoms of a non-metal or metalloid to those atoms.", "The remaining notes are on the crystal's structure and ground state.", "In our tests on five chlorides and bromides, the gap in r²SCAN with a U was up to 1.5 eV too narrow.", "r²SCAN+U+rVV10 can choose the wrong magnetic order, or give one to a crystal that really has none."], "values": {"mean_charges_e": {"Mn": 1.46, "In": 0.84, "Cl": -0.77}, "mean_basin_volumes_Å3": {"Mn": 10.7, "In": 30.6, "Cl": 28.5}}, "structure": {"cell": {"a": 4.986, "c": 35.444}, "sites": [["Mn", "2a", 0, 0, 0], ["Mn", "4e", 0, 0, 0.1424], ["In", "4e", 0, 0, 0.2988], ["In", "4e", 0, 0, 0.4315], ["Cl", "4c", 0, 0.5, 0], ["Cl", "4e", 0, 0, 0.0704], ["Cl", "4e", 0, 0, 0.212], ["Cl", "8g", 0, 0.5, 0.1388]], "relaxed_in": "r²SCAN+U+rVV10 (U = 1.7 eV on Mn)", "starting_structure": "a calculated one from the Alexandria database"}, "ground_state": {"method": "r²SCAN+U+rVV10", "program": "our DFT code", "energy_above_hull_meV_per_atom": 33, "magnetic_order": "antiferromagnetic"}, "run_times": {"this_property": ["Our DFT code, r²SCAN+U+rVV10 single point with Bader charges (34 atoms, 60 k-points, spin-polarised): 2.1 min on 16 vCPUs (Intel Xeon)."]}}